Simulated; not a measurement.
{"formula": "HfRhIr2", "space_group": "P4/mmm", "property": "optical response and colour of a metal", "method": {"name": "r²SCAN", "program": "dft", "known_error": "In our tests on 21 metals, its reflectance near 633 nm missed the measured one by 4 percentage points in the median, but by 19 to 28 in copper, TiN and AuAl₂, and in an earlier test by 38 in VN."}, "notes": ["The spectrum is that of independent particles, without local fields or spin–orbit coupling. The free electrons' damping isn't calculated, but taken as 0.1 eV. The transitions between bands are smeared by 0.1 eV, and their lifetimes, which would smooth peaks and dips, are left out.", "A reflectance is a flat surface's at normal incidence, and the colour is that of its mirror reflection in daylight. They and ε are means over polarisations. The film is free-standing and has that mean ε, and the sunlight is AM1.5G. The sphere is far smaller than the wavelength, and a value for a range is a mean over photon energy. The dip is the lowest clear local minimum from 390 to 750 nm, and its place is only rough.", "The lowest plasmon is taken as the first energy at which ε₁ rises through zero with an ε₂ under 2, or under 5 if that zero is sharp."], "structure": {"cell": {"a": 3.925, "c": 3.95}, "sites": [["Hf", "1a", 0, 0, 0], ["Rh", "1c", 0.5, 0.5, 0], ["Ir", "2e", 0, 0.5, 0.5]], "relaxed_in": "r²SCAN", "starting_structure": "a calculated one from the Alexandria database"}, "values": {"unscreened_plasma_energy_of_free_electrons_eV": 6.12, "least_unscreened_plasma_energy_over_polarisations_eV": 5.61, "polarisation_of_plasmon_and_onset": "across c", "lowest_plasmon_eV": null, "interband_onset_eV": null, "reflectance_percent": {"450 nm": 45, "550 nm": 53, "633 nm": 57, "650 nm": 58}, "permittivity_at_633_nm": {"ε1": -2.4, "ε2": 21}, "dip_in_reflectance": {"wavelength_nm": 480, "reflectance_percent": 42}, "interband_ε2": {"0.5 eV": 37, "0.75 eV": 33, "1 eV": 43, "1.25 eV": 40, "1.5 eV": 27, "2 eV": 20, "3 eV": 27, "5 eV": 15}, "plasmonic_quality_−ε1/ε2_at_633_nm": 0.11, "colour_CIELAB": {"L*": 77, "a*": 3, "b*": 6, "C*": 6}, "sunlight_absorbed_by_an_opaque_piece_percent": 39, "daylight_through_a_10_nm_film_percent": 24, "width_of_hyperbolic_range_eV": 0.0, "absorption_of_a_small_sphere_in_water_um2_per_um3": {"400 to 700 nm": 11, "700 to 1350 nm": 4.2}, "mean_interband_ε2_from_800_to_2500_nm": 36}, "ground_state": {"method": "r²SCAN", "program": "dft", "energy_above_hull_meV_per_atom": 0, "magnetic_order": "none"}, "notes_on_the_results": {"notes": ["The free electrons' plasma energy is 6.12 eV (6.4 across c and 5.6 along c). The plasmon is given for light polarised across c, where the crystal conducts best. That polarisation's ε₁ first rises through zero at 2.10 eV, but with an ε₂ of 18 that is too damped to count as a plasmon. That polarisation has no plasmon up to 24 eV.", "Up to 8 eV, the mean ε₂ of the transitions between bands has local peaks of 42 at 1.1 eV, 26 at 3.0 eV and 29 at 4.0 eV. For light polarised across c, the ε₂ of the transitions between bands is already over 1 at 0.3 eV, the lowest energy that is looked at, so no onset is given.", "Between 0.5 and 5 eV, a small sphere of it in water absorbs with its most prominent peak at 2.46 eV, where its cross-section for each volume is 16 μm² per μm³ and ε is 0.94 + 14i for the polarisation that absorbs most. By 5 eV that cross-section has risen further, to 33. The sphere's plasmon needs ε₁ near −3.5 and a small ε₂.", "From 1.00 eV to 1.32 eV, ε₁ is negative for one polarisation and positive for another, and that is the widest of several such stretches. But to count as hyperbolic it has to be larger in size than ε₂ in both, and no such range is 0.05 eV wide. Within that stretch it comes nearest at 1.16 eV, where ε is −17 + 44i across c and 12 + 39i along c."]}, "run_times": {"this_property": ["r²SCAN single point with independent-particle optics (4 atoms, 972 k-points, 486-point k-mesh for the optics, 80 bands, k·p interpolation between the k-points): 39 s on 4 vCPUs (AMD EPYC)."]}}